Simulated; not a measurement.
{"material": "4 layers of InSe, stacked as AbbA BccB CbbC BccB", "series": ["4 layers of InSe: the stacking changes"], "method": "Plane-wave PAW DFT in VASP, with static nuclei and a dipole correction, for a free-standing stack. It's relaxed in r²SCAN+rVV10 at 380 eV and 9×9 k-points, and again in each of rev-vdW-DF2, optB86b-vdW and LDA, on that method's own lattice. The lattice is the lone layer's. HSE06-D3(BJ) gives single points on the r²SCAN+rVV10 structures, at 350 eV and 6×6 k-points. Levels are generalised Kohn–Sham ones, on the mesh and the lines of symmetry, or for HSE06 on its mesh and at the main method's edges and valleys. Spin–orbit coupling is left out unless it's named, and starts with spin were tried in r²SCAN+rVV10. Each layer's type of structure is assumed, and it may never have been made in that form. The stacking is chosen, and keeps its threefold symmetry. It needn't be the lowest. The FFT grids are set by hand, so that compared runs share them, and VASP warns wherever one is under its accurate size.", "definitions": "A stacking's letters are its planes' sites from the bottom, with capitals for the anions and a space between layers. Two layers are parallel if the sites run the same way from the first plane of each to its second. The binding energy is against the layers alone on the same lattice, per area of one interface, and a spacing is between the facing planes of atoms. The potential's step is the electrostatic potential in the vacuum above less that below, and so is positive where the dipole points up. An electron's vacuum level is that much higher below than above. The polarisation is the dipole per area, which is ε₀ times the step. The moved electrons are those that cross the middle of a gap as the layers are put together.", "known_errors": ["Against measurements, r²SCAN+rVV10's mean absolute error, as a share of their mean, is 16% for the steps of BN's and four dichalcogenides' parallel stacks of 2 to 6 layers (chiefly Wang et al., arXiv:2108.07659, and Cao et al., arXiv:2407.20303; 14 values, mostly too low; 18% in changes between like cases, with 13 of 16 the right way; mark met); 0.3% for hexagonal layers' lattice constants, against their bulk crystals' (11 values, mostly too high; 2.2% in changes between like cases, with 53 of 53 the right way; mark met); 1.6% for the distances between layers' middles, against their bulk crystals' (13 values, mostly too high; 3.4% in changes between like cases, with 67 of 67 the right way; mark met). The marks are our own, and were set beforehand.", "r²SCAN+rVV10's steps are 10% off measured ones in bilayers and 20% in thicker stacks, for BN and dichalcogenides. It puts MoS₂'s above those of WS₂, MoSe₂ and WSe₂, where the one study of all four puts it lowest.", "The LDA has no long-range dispersion. Its binding energies in an early sample of bilayers differ from r²SCAN+rVV10's by 34% (144 cases, mostly below, and 50% at worst).", "Band edges and gaps weren't checked against measurements. These methods' gaps, HSE06's included, are usually under a free layer's quasiparticle gap."], "layers": [{"layer": "InSe", "structure": "of GaSe's type", "r²SCAN+rVV10": {"own_lattice_constant_A": 4.005, "strain_percent": 0.0, "size_of_its_own_step_V": 0.0}}], "each_layer_against_the_one_below": ["parallel", "antiparallel", "antiparallel"], "lattice_constant_A": {"r²SCAN+rVV10": 4.005, "rev-vdW-DF2": 4.035, "optB86b-vdW": 4.022, "LDA": 3.951}, "binding_energy_meV_per_A2": {"r²SCAN+rVV10": 14.84, "LDA": 9.94}, "spacings_from_the_bottom_A": {"r²SCAN+rVV10": [3.118, 3.16, 3.166], "rev-vdW-DF2": [3.007, 3.073, 3.078], "optB86b-vdW": [3.01, 3.073, 3.077], "LDA": [2.871, 2.949, 2.949]}, "potential's_step_mV": {"r²SCAN+rVV10": -1.3, "rev-vdW-DF2": -8.5, "optB86b-vdW": -9.1, "LDA": -13.6, "HSE06-D3(BJ)": 0.1}, "methods_agree_on_its_sign": "too small to tell in some", "polarisation_pC_per_m": {"r²SCAN+rVV10": -0.012, "rev-vdW-DF2": -0.075, "optB86b-vdW": -0.081, "LDA": -0.12, "HSE06-D3(BJ)": 0.001}, "rise_of_the_mean_potential_at_the_atoms_from_each_layer_to_the_next_mV": {"r²SCAN+rVV10": [11.6, -0.2, -13.5], "rev-vdW-DF2": [9.2, -0.3, -18.9], "rev-vdW-DF2 with spin–orbit coupling": [9.0, -0.2, -18.9], "optB86b-vdW": [7.8, -0.6, -17.7], "LDA": [2.3, 1.0, -18.1], "HSE06": [12.9, -0.5, -12.9]}, "electrons_moved_up_across_each_gap_1e12_per_cm2": {"r²SCAN+rVV10": [0.23, -0.01, 0.1]}, "gap_eV": {"r²SCAN+rVV10": 1.193, "rev-vdW-DF2": 0.62, "rev-vdW-DF2 with spin–orbit coupling": 0.603, "optB86b-vdW": 0.696, "LDA": 0.706, "HSE06": 1.526}, "valence_and_conduction_edges_against_the_vacuum_above_eV": {"r²SCAN+rVV10": [-5.741, -4.548], "rev-vdW-DF2": [-5.656, -5.036], "rev-vdW-DF2 with spin–orbit coupling": [-5.63, -5.027], "optB86b-vdW": [-5.631, -4.935], "LDA": [-5.581, -4.875], "HSE06": [-5.949, -4.423]}, "their_places": {"r²SCAN+rVV10": ["0.11 of the way from Γ to K, with 17%, 36%, 34% and 14% on the layers from the bottom", "Γ, with 20%, 31%, 30% and 19% on the layers from the bottom"], "rev-vdW-DF2 with spin–orbit coupling": ["0.15 of the way from Γ to K, with 17%, 35%, 33% and 15% on the layers from the bottom", "Γ, with 23%, 28%, 27% and 23% on the layers from the bottom"], "HSE06": ["0.11 of the way from Γ to K, with 16%, 36%, 34% and 14% on the layers from the bottom", "Γ, with 19%, 31%, 31% and 19% on the layers from the bottom"]}, "r²SCAN+rVV10_structure": {"cell_A": [[3.4685, -2.0026, 0.0], [3.4685, 2.0026, 0.0], [0.0, 0.0, 45.0]], "fractional_positions": {"Se": "0.0000 0.0000 0.1577; 0.0000 0.0000 0.2765; 0.3333 0.3333 0.3458; 0.3333 0.3333 0.4646; 0.6667 0.6667 0.5348; 0.6667 0.6667 0.6536; 0.3333 0.3333 0.7240; 0.3333 0.3333 0.8429", "In": "0.3333 0.3333 0.1861; 0.3333 0.3333 0.2481; 0.6667 0.6667 0.3742; 0.6667 0.6667 0.4362; 0.3333 0.3333 0.5633; 0.3333 0.3333 0.6252; 0.6667 0.6667 0.7524; 0.6667 0.6667 0.8144"}}, "run_times": ["r²SCAN+rVV10 relaxation in VASP, 3 runs (4 atoms): 139 to 314 s each on 8 vCPUs (AMD EPYC, Intel Xeon).", "r²SCAN+rVV10 relaxation in VASP (16 atoms): 1,700 s on 16 vCPUs (AMD EPYC).", "r²SCAN+rVV10 single point and bands in VASP (16 atoms): 1,403 s on 32 vCPUs (Intel Xeon).", "rev-vdW-DF2 relaxation in VASP, 2 runs (4 atoms): 170 to 203 s each on 8 vCPUs (AMD EPYC).", "rev-vdW-DF2 relaxation in VASP (16 atoms): 544 s on 16 vCPUs (AMD EPYC).", "rev-vdW-DF2 single point and bands in VASP (16 atoms): 412 s on 16 vCPUs (AMD EPYC).", "rev-vdW-DF2 single point and bands with spin–orbit coupling in VASP (16 atoms): 1,317 s on 32 vCPUs (AMD EPYC).", "optB86b-vdW relaxation in VASP, 2 runs (4 atoms): 135 to 178 s each on 8 vCPUs (AMD EPYC).", "optB86b-vdW relaxation in VASP (16 atoms): 508 s on 16 vCPUs (AMD EPYC).", "optB86b-vdW single point and bands in VASP (16 atoms): 436 s on 16 vCPUs (AMD EPYC).", "LDA relaxation in VASP, 2 runs (4 atoms): 49 to 68 s each on 8 vCPUs (AMD EPYC).", "LDA relaxation in VASP (16 atoms): 464 s on 16 vCPUs (AMD EPYC).", "LDA single point and bands in VASP (16 atoms): 264 s on 16 vCPUs (AMD EPYC).", "r²SCAN+rVV10 single points with spin in VASP (16 atoms): 1,478 s on 16 vCPUs (AMD EPYC).", "r²SCAN+rVV10 single points of the layers, together and alone, in VASP (16 atoms): 1,079 s on 16 vCPUs (AMD EPYC).", "HSE06-D3(BJ) single point in VASP (16 atoms): 2,502 s on 32 vCPUs (AMD EPYC)."]}